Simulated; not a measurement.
{"formula": "ZrNiP", "space_group": "P-6m2", "property": "electric field gradients and quadrupole couplings", "method": {"name": "r²SCAN", "program": "our DFT code", "known_error": "In our tests on 74 crystals, 83 quadrupole couplings of various elements lay typically 10% from the measured ones, and within 25% four times in five, though small ones can be far off."}, "notes": ["The gradients are for atoms at rest. Vzz is the tensor's principal value of largest size. A coupling is the size of eQVzz/h, for the isotope's tabulated quadrupole moment Q (Stone, IAEA, INDC(NDS)-0833, 2021).", "The gradient at Ni is less sure than the known error says. In our repeats of gradients over 0.3 × 10²¹ V/m² that passed our other checks, our DFT code's and VASP's sizes differed by over a quarter at 17 of 48 sites of Ni and 12 of 44 of Ir, against 4% of all others."], "caution": "Some of these results are doubtful; see the notes after them.", "values": {"sites": {"Zr": {"Vzz_1e21_V_per_m2": 1.41, "asymmetry": 0.0, "isotope": "91Zr", "quadrupole_coupling_size_MHz": 6.0, "highest_NQR_line_MHz": 1.8}, "Ni": {"Vzz_1e21_V_per_m2": -0.62, "asymmetry": 0.0, "Vzz_axis": "along c", "isotope": "61Ni", "quadrupole_coupling_size_MHz": 2.42, "highest_NQR_line_MHz": 1.21}, "P": {"Vzz_1e21_V_per_m2": 0.71, "asymmetry": 0.0}}}, "structure": {"cell": {"a": 3.74, "c": 3.646}, "sites": [["Zr", "1a", 0, 0, 0], ["Ni", "1d", "1/3", "2/3", 0.5], ["P", "1f", "2/3", "1/3", 0.5]], "relaxed_in": "r²SCAN", "starting_structure": "a calculated one from the Alexandria database"}, "ground_state": {"method": "r²SCAN", "program": "our DFT code", "energy_above_hull_meV_per_atom": 0, "magnetic_order": "none"}, "notes_on_the_results": {"notes": ["By Löwdin's projections, Ni's d orbitals hold 8.87 electrons, and dxy + dx²−y² − (dxz + dyz)/2 − dz² is −0.11, with z along the axis of Vzz. These counts move charge from anions to cations, so they compare only between sites with like neighbours, and to about 0.03 electron. A positive imbalance makes Vzz more positive, but uneven p orbitals, which aren't counted, often outweigh it.", "At Zr and P, a coarser mesh of k-points may change the gradient by up to a quarter, or by 0.04 × 10²¹ V/m² where it is small."]}, "run_times": {"this_property": ["Our DFT code, r²SCAN single point with electric field gradients (3 atoms, 27,900 k-points): 12 s on 16 vCPUs (AMD EPYC).", "Our DFT code, r²SCAN single point with electric field gradients (3 atoms, 22×22×22 k-mesh): 26 s on 4 vCPUs (AMD EPYC).", "Our DFT code, r²SCAN single point (3 atoms, 18×18×18 k-mesh): 30 s on 4 vCPUs (AMD EPYC).", "Together these used 6.9 vCPU-minutes."]}}